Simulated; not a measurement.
{"formula": "In2O3", "space_group": "Pnma", "property": "phonon spectrum", "method": {"name": "harmonic phonons by finite displacements in r²SCAN", "program": "Our DFT code for the forces and phonopy 4.13 for the interpolation, with our own scripts for the force constants and sums", "known_error": "In our tests of r²SCAN, 11 of 136 crystals with a measured structure had an imaginary mode, and in 7 crystals whose lowest mode was at 20i to 73i cm⁻¹, VASP's lay within 9 cm⁻¹ of it."}, "notes": ["The force constants are from frozen waves at 12 distinct wavevectors, on a superlattice that is at least 11 Å across.", "The LO–TO splitting is from Born charges and ε∞ found by perturbation theory in our DFT code with r²SCAN.", "The optical frequencies at Γ are without the shift of the longitudinal modes.", "The zone's boundary is listed only where a wave doubles the cell.", "The dispersion's lines are in the reciprocal axes of the conventional cell, and run from Γ up to the wave that doubles the primitive cell. A point with * is interpolated, which is least sure for the lowest branches, and can make a real mode imaginary. At ζ = 0 the longitudinal modes have their shift for that direction.", "A negative frequency is an imaginary one.", "Wavevectors q are in the reciprocal axes of the conventional cell.", "The remaining notes are on the crystal's structure and ground state.", "The gap of an oxide of Zn, Cd, In or tetravalent Sn in r²SCAN is often half the real one."], "caution": "Some of these results are doubtful; see the notes after them.", "structure": {"cell": {"a": 5.733, "b": 3.162, "c": 13.083}, "sites": [["In", "4c", 0.2022, 0.25, 0.1863], ["In", "4c", 0.2607, 0.25, 0.9465], ["O", "4c", 0.0181, 0.25, 0.4078], ["O", "4c", 0.1505, 0.25, 0.7766], ["O", "4c", 0.3802, 0.25, 0.5669]], "relaxed_in": "r²SCAN", "starting_structure": "a calculated one from the Open Quantum Materials Database"}, "values": {"has_imaginary_modes": true, "most_imaginary_frequency_cm-1": -133, "most_imaginary_at": "Γ", "highest_frequency_cm-1": 649, "optical_frequencies_at_gamma_cm-1": [-133, -126, 54, 67, 69, 72, 80, 84, 100, 111, 114, 114, 121, 134, 142, 142, 153, 162, 173, 176, 178, 200, 213, 215, 222, 249, 256, 284, 284, 291, 297, 298, 309, 322, 336, 352, 380, 382, 398, 413, 426, 429, 455, 485, 488, 490, 491, 516, 517, 518, 528, 574, 580, 590, 592, 603, 620], "highest_longitudinal_frequency_at_gamma_cm-1": 649, "frequencies_at_zone_boundary_cm-1": {"q = (0, 0, 1/2)": [-130, -130, 32, 32, 38, 38, 54, 54, 82, 82, 98, 98, 118, 118, 122, 122, 135, 135, 141, 141, 179, 179, 185, 185, 206, 206, 220, 220, 268, 268, 283, 283, 285, 285, 317, 317, 346, 346, 380, 380, 403, 403, 422, 422, 478, 478, 490, 490, 490, 490, 517, 517, 524, 524, 579, 579, 591, 591, 618, 618], "q = (1/2, 0, 0)": [-107, -107, -76, -76, 69, 69, 86, 86, 93, 93, 108, 108, 118, 118, 128, 128, 137, 137, 142, 142, 169, 169, 179, 179, 212, 212, 236, 236, 261, 261, 267, 267, 285, 285, 312, 312, 313, 313, 344, 344, 397, 397, 407, 407, 475, 475, 490, 490, 516, 516, 528, 528, 534, 534, 564, 564, 597, 597, 641, 641], "q = (1/2, 0, 1/2)": [-106, -106, -77, -77, 68, 68, 87, 87, 93, 93, 116, 116, 117, 117, 120, 120, 138, 138, 139, 139, 170, 170, 183, 183, 214, 214, 232, 232, 258, 258, 267, 267, 292, 292, 309, 309, 313, 313, 344, 344, 396, 396, 407, 407, 473, 473, 490, 490, 516, 516, 528, 528, 542, 542, 558, 558, 598, 598, 641, 641], "q = (0, 1/2, 1/2)": [30, 30, 64, 64, 91, 91, 104, 104, 133, 133, 134, 134, 151, 151, 151, 151, 159, 159, 186, 186, 211, 211, 232, 232, 241, 241, 246, 246, 256, 256, 275, 275, 321, 321, 341, 341, 352, 352, 380, 380, 409, 409, 474, 474, 477, 477, 488, 488, 511, 511, 532, 532, 560, 560, 568, 568, 593, 593, 594, 594], "q = (0, 1/2, 0)": [33, 33, 69, 69, 74, 74, 123, 123, 128, 128, 131, 131, 142, 142, 154, 154, 164, 164, 193, 193, 211, 211, 216, 216, 240, 240, 242, 242, 270, 270, 274, 274, 322, 322, 343, 343, 351, 351, 380, 380, 410, 410, 460, 460, 488, 488, 493, 493, 511, 511, 528, 528, 563, 563, 566, 566, 593, 593, 594, 594], "q = (1/2, 1/2, 0)": [57, 57, 57, 57, 106, 106, 106, 106, 122, 122, 122, 122, 146, 146, 146, 146, 189, 189, 189, 189, 221, 221, 221, 221, 245, 245, 245, 245, 292, 292, 292, 292, 324, 324, 324, 324, 363, 363, 363, 363, 451, 451, 451, 451, 469, 469, 469, 469, 513, 513, 513, 513, 568, 568, 568, 568, 594, 594, 594, 594], "q = (1/2, 1/2, 1/2)": [57, 57, 57, 57, 110, 110, 110, 110, 119, 119, 119, 119, 144, 144, 144, 144, 190, 190, 190, 190, 222, 222, 222, 222, 244, 244, 244, 244, 292, 292, 292, 292, 324, 324, 324, 324, 366, 366, 366, 366, 446, 446, 446, 446, 472, 472, 472, 472, 513, 513, 513, 513, 568, 568, 568, 568, 594, 594, 594, 594]}, "dispersion_cm-1": {"(ζ, 0, 0)": {"ζ = 0": [-133, -126, 0, 0, 0, 54, 67, 69, 80, 84, 100, 106, 111, 114, 114, 121, 134, 142, 142, 156, 173, 176, 178, 188, 200, 213, 222, 249, 256, 257, 284, 284, 291, 297, 298, 309, 322, 336, 352, 380, 398, 413, 424, 426, 455, 485, 488, 490, 491, 494, 516, 517, 518, 543, 574, 580, 591, 592, 603, 649], "ζ = 1/4*": [-127, -113, -61, -28, 44, 56, 78, 81, 82, 94, 103, 109, 115, 119, 120, 120, 128, 140, 148, 159, 164, 172, 178, 182, 198, 223, 232, 245, 256, 260, 275, 281, 288, 289, 294, 313, 325, 329, 345, 351, 389, 410, 410, 418, 460, 485, 489, 490, 503, 516, 517, 518, 528, 550, 556, 575, 593, 597, 624, 648], "ζ = 1/2": [-107, -107, -76, -76, 69, 69, 86, 86, 93, 93, 108, 108, 118, 118, 128, 128, 137, 137, 142, 142, 169, 169, 179, 179, 212, 212, 236, 236, 261, 261, 267, 267, 285, 285, 312, 312, 313, 313, 344, 344, 397, 397, 407, 407, 475, 475, 490, 490, 516, 516, 528, 528, 534, 534, 564, 564, 597, 597, 641, 641]}, "(0, ζ, 0)": {"ζ = 0": [-133, -126, 0, 0, 0, 54, 67, 69, 72, 84, 97, 100, 111, 114, 121, 131, 134, 142, 142, 153, 162, 173, 176, 178, 200, 213, 215, 222, 249, 256, 284, 284, 291, 297, 298, 309, 322, 352, 380, 382, 398, 413, 426, 429, 447, 455, 485, 488, 490, 516, 517, 518, 529, 574, 580, 583, 591, 592, 603, 620], "ζ = 1/4": [-10, -6, 35, 69, 72, 79, 96, 106, 120, 122, 124, 125, 130, 139, 148, 152, 159, 165, 172, 179, 181, 191, 200, 205, 206, 206, 224, 236, 242, 252, 256, 289, 295, 322, 350, 358, 362, 370, 371, 373, 394, 411, 416, 436, 452, 455, 489, 498, 521, 532, 535, 546, 559, 568, 570, 573, 584, 589, 590, 603], "ζ = 1/2": [33, 33, 69, 69, 74, 74, 123, 123, 128, 128, 131, 131, 142, 142, 154, 154, 164, 164, 193, 193, 211, 211, 216, 216, 240, 240, 242, 242, 270, 270, 274, 274, 322, 322, 343, 343, 351, 351, 380, 380, 410, 410, 460, 460, 488, 488, 493, 493, 511, 511, 528, 528, 563, 563, 566, 566, 593, 593, 594, 594]}, "(0, 0, ζ)": {"ζ = 0": [-133, -126, 0, 0, 0, 54, 67, 69, 72, 80, 85, 100, 111, 114, 114, 121, 142, 142, 153, 160, 162, 173, 178, 192, 200, 215, 222, 232, 249, 256, 284, 284, 297, 298, 309, 322, 336, 352, 380, 382, 389, 413, 426, 429, 455, 485, 488, 490, 491, 499, 516, 517, 518, 529, 577, 580, 591, 592, 615, 620], "ζ = 1/4*": [-132, -128, 16, 20, 28, 46, 58, 68, 74, 83, 90, 108, 108, 115, 120, 120, 130, 137, 147, 166, 168, 169, 186, 189, 197, 217, 218, 226, 256, 266, 283, 284, 284, 301, 310, 321, 340, 351, 380, 381, 393, 413, 422, 425, 464, 485, 489, 490, 490, 495, 516, 518, 520, 527, 578, 580, 591, 592, 616, 620], "ζ = 1/2": [-130, -130, 32, 32, 38, 38, 54, 54, 82, 82, 98, 98, 118, 118, 122, 122, 135, 135, 141, 141, 179, 179, 185, 185, 206, 206, 220, 220, 268, 268, 283, 283, 285, 285, 317, 317, 346, 346, 380, 380, 403, 403, 422, 422, 478, 478, 490, 490, 490, 490, 517, 517, 524, 524, 579, 579, 591, 591, 618, 618]}}, "density_of_states": {"bin_width_cm-1": 40, "percent_of_modes": [2, 5, 9, 11, 8, 9, 6, 6, 6, 4, 4, 5, 7, 5, 10, 2, 0], "percent_imaginary": 1.8}, "mean_frequency_cm-1": null, "zero_point_energy_meV_per_atom": null, "vibrational_entropy_J_per_K_mol_atoms": null, "isochoric_heat_capacity_J_per_K_mol_atoms": null}, "measured": ["Measured on In2O3 (Ia-3): highest zone-centre phonon 636 cm⁻¹ (at 10 K, by Raman spectroscopy, on a single crystal)."], "ground_state": {"method": "r²SCAN", "program": "our DFT code", "energy_above_hull_meV_per_atom": 223, "magnetic_order": "none"}, "notes_on_the_results": {"notes": ["There are imaginary modes at 5 of the 12 wavevectors that were calculated. The lowest calculated mode is 133i cm⁻¹ at Γ. It has 62% of its kinetic energy on In and 38% on O, and moves the atoms mostly along b. O moves furthest. So the crystal would distort at 0 K, unless zero-point motion prevents it. Heat can make such a structure stable, which harmonic phonons can't show.", "The sums over the modes don't count as values, since they need every mode to be real. With every imaginary mode, which is 1.8% of all, taken as a real one of the same size, the sums over the zone give a mean frequency of 301 cm⁻¹, a zero-point energy of 56.0 meV per atom, and at 298 K an entropy of 23.9 and a heat capacity of 20.3 J/(K·mol of atoms).", "The remaining notes are on the crystal's structure and ground state.", "The crystal lies 223 meV per atom above another structure of this formula, a measured one (COD 2310009) in space group Ia-3."]}, "run_times": {"this_property": ["Our DFT code, r²SCAN single point, 115 runs: from 19 s (20 atoms, 256 k-points) to 4.0 min (80 atoms, 64 k-points) on 16 vCPUs, summing to 2.9 h.", "Our DFT code, r²SCAN DFPT permittivity and Born charges with their ground state (20 atoms, 100 k-points, 448-point k-mesh for the density and further k-points of its own for the field's response): 13 min on 4 vCPUs (Intel Xeon 6975P-C).", "phonopy, phonon spectrum and thermal properties from given force constants (20 atoms): 6 s on 4 vCPUs (AMD EPYC).", "phonopy, phonon density of states from given force constants (20 atoms): 3 s on 4 vCPUs (AMD EPYC).", "phonopy, phonon dispersion from given force constants (20 atoms): 2 s on 4 vCPUs (AMD EPYC).", "Together these used 48 vCPU-hours."]}}